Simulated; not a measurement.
{"formula": "KTeOF3", "space_group": "P2_1", "property": "relaxed structure and formation energy", "method": {"name": "r²SCAN", "program": "dft", "known_error": "On oxides and halides in our tests, it missed measured formation enthalpies by 0.07 eV per atom and volumes by 1% on average. Its competing phases and elements may have used any of our builds. Put on one zero, their energies agreed within 0.13 meV per atom in nine of ten, but about one magnetic run in fifty ended in another state."}, "notes": ["The values with spin–orbit coupling rest on a further run, with no atom moved. All the others leave it out.", "The hull is built from a list of measured and predicted phases of these elements, in the same method. Most of those were relaxed by a learned potential and then loosely by DFT, which in a few left the potential's cell as it was.", "A label such as F1 counts that element's sites, in the structure's order.", "The formation energy is relative to bcc K, trigonal Te, O₂ molecules and F₂ molecules.", "The gap of a halide in r²SCAN is typically 25 to 35% too narrow, by our tests."], "caution": "Some of these results are doubtful; see the notes after them.", "structure": {"cell": {"a": 6.239, "b": 4.731, "c": 7.937, "beta": 100.34}, "sites": [["K", "2a", 0.1469, 0, 0.3308], ["Te", "2a", 0.3478, -0.0466, 0.7997], ["O", "2a", 0.0852, 0.0188, 0.671], ["F", "2a", 0.249, 0.0327, 1.0221], ["F", "2a", 0.286, 0.5725, 0.8617], ["F", "2a", 0.5544, 0.243, 0.3959]], "relaxed_in": "r²SCAN", "before_relaxation": {"source": "a calculated one from the Materials Project", "space_group": "P2_1", "cell": {"a": 5.479, "b": 5.888, "c": 8.145, "beta": 108.24}, "sites": [["K", "2a", 0.1773, 0, 0.3089], ["Te", "2a", 0.3592, 0.0195, 0.7937], ["O", "2a", 0.0868, 0.1136, 0.6161], ["F", "2a", 0.1564, 0.0534, 0.9629], ["F", "2a", 0.2916, 0.6949, 0.8145], ["F", "2a", 0.4596, 0.3953, 0.373]]}}, "values": {"formation_energy_eV_per_atom": -2.212, "energy_above_hull_meV_per_atom": 84, "cohesive_energy_eV_per_atom": 3.64, "band_gap_eV": 4.92, "gap_is_direct": false, "least_direct_gap_eV": 5.01, "density_g_per_cm3": 3.45, "volume_Å3_per_atom": 19.21, "magnetic_order": "none", "formation_energy_with_spin_orbit_eV_per_atom": -2.202, "band_gap_with_spin_orbit_eV": 4.88, "least_direct_gap_with_spin_orbit_eV": 4.96, "dimensions_of_bonding": 3, "is_polar": true, "nearest_neighbours_Å": {"Te–O": 1.8, "Te–F": 1.93, "K–F": 2.64}, "neighbours": {"K": "4 F at 2.64 to 2.87 Å and 3 O (1 at 2.70, 1 at 2.80 and 1 at 2.85 Å)", "Te": "1 O at 1.80 Å and 3 F (1 at 1.93, 1 at 2.01 and 1 at 2.03 Å)", "O": "1 Te at 1.80 Å and 3 K (1 at 2.70, 1 at 2.80 and 1 at 2.85 Å)", "F1": "1 Te at 2.01 Å and 1 K at 2.64 Å", "F2": "1 Te at 1.93 Å and 1 K at 2.87 Å", "F3": "1 Te at 2.03 Å and 2 K at 2.75 and 2.86 Å"}, "lowest_mixture_of_other_formulas": [{"formula": "KTeF5", "space_group": "Pbcm", "share_of_atoms": 0.438, "formation_energy_eV_per_atom": -2.576, "structure_is_from": "the Materials Project"}, {"formula": "K2TeOF4", "space_group": "Cmcm", "share_of_atoms": 0.333, "formation_energy_eV_per_atom": -2.445, "structure_is_from": "the Materials Project"}, {"formula": "KTe3O6F", "space_group": "R-3", "share_of_atoms": 0.229, "formation_energy_eV_per_atom": -1.418, "structure_is_from": "the Materials Project"}], "energy_above_that_mixture_meV_per_atom": 55}, "measured": ["Measured: volume 20.70 Å³/atom (diffraction)."], "notes_on_the_results": {"notes": ["DFT reaches this structure both by itself and after a learned potential has taken the relaxation's first steps. No distortion of lower symmetry was looked for, except any that an order of spins or orbitals brings, so the crystal may be unstable against one.", "The crystal's relaxation moved far from the starting structure.", "The crystal lies 84 meV per atom above another structure of this formula, a measured one (COD 1536507) in space group P4_2/n. That structure has a formation energy of −2.296 eV per atom and 16.7 Å³ per atom, and is listed with 48 atoms in its primitive cell. On its own mesh of k-points, that structure's gap is 4.9 eV in r²SCAN.", "No moments survive from a start with parallel spins.", "The band gap is indirect, from the zone-boundary point k = (0.5, 0, 0) to a point near k = (0, 0.44, 0.5). The least direct gap lies at a point near k = (0.07, 0.44, −0.5). Here k is in the reciprocal axes of the conventional cell."]}, "run_times": {"relaxation_and_ground_state": ["r²SCAN single point, 4 runs (12 atoms): from 9 s (36 k-points) to 21 s (160 k-points) on 4 vCPUs (AMD EPYC), summing to 70 s.", "r²SCAN relaxation (12 atoms, 50 k-points, 8 steps): 14 s on 16 vCPUs (AMD EPYC).", "r²SCAN relaxation, 2 runs (12 atoms): 11 s (36 k-points, 2 steps) and 19 s (24 k-points, 9 steps) on 4 vCPUs (AMD EPYC).", "r²SCAN single point with band energies (12 atoms, 48 k-points, bands at 96 k-points): 13 s on 16 vCPUs (AMD EPYC).", "r²SCAN single point with band energies, 2 runs (12 atoms, 48 k-points): 15 s (bands at 24 k-points) and 17 s (bands at 36 k-points) on 4 vCPUs (AMD EPYC).", "r²SCAN+SOC single point with band energies (12 atoms, 36 k-points, bands at 16 k-points): 12 s on 16 vCPUs (AMD EPYC).", "Together these used 19 vCPU-minutes."]}}